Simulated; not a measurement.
{"formula": "AgAlTe2", "space_group": "I-42d", "property": "barrier to an ion's migration", "of": {"ion": "Ag", "charge": 1, "mechanism": "interstitial", "path": "the easiest"}, "method": {"name": "HSE06 in a supercell, on paths from nudged elastic bands in the learned potential PET-MAD", "program": "The DFT code, with UPET 0.3.1 and ASE 3.30 for the paths", "known_error": "In our tests on 21 barriers of charged defects in insulators, nearly all of them vacancies, HSE06 missed the measured one by 0.16 eV on average and was too low in 17, where r²SCAN missed by 0.13 eV."}, "notes": ["The barrier is the least energy, above the lowest form of one isolated interstitial, at which the hops that were found join into an endless path. The energy to make the interstitial, its binding to other defects, and zero-point motion are left out.", "The supercell has 64 atoms and repeats every 12.7 Å, with the crystal's lattice held. The interstitial is made by adding Ag⁺, against a uniform background charge, so no polaron goes with it. The lattice is r²SCAN+rVV10's, and HSE06's own could give another barrier. Nothing is added to HSE06 for the dispersion forces that the ground state's method has. The potential has no notion of charge, so its own energies may be those of another charge.", "The potential's own values, the hops' lengths and the size corrections come from structures that the learned potential PET-MAD relaxed and DFT didn't. The potential was trained on r²SCAN, and has no notion of charge.", "Each energy has its own size correction, for the strain between the defect and its periodic copies, which the potential finds in a cell of 320 atoms.", "HSE06 samples the supercell's whole zone with one special k-point.", "Fixed settings of the search for hops, unless a run says otherwise: BFGS relaxes the defect's forms to 0.015 eV/Å or for 150 steps, whichever comes first. A band starts with 5 to 9 images between its ends, and has springs of 1 eV/Å² and the improved tangent. FIRE moves it to 0.3 eV/Å or for 25 steps, and then, with its top image climbing and looser limits for the others, to 0.04 eV/Å or for 80 steps. A band that passes a resting place is split there. A top image that hasn't settled is then moved on its own, by BFGS. A hop is given up if its ends relax to other places, if over 0.12 eV/Å is left on its top image, or if an atom jumps over 2.2 Å between images. In a larger cell BFGS relaxes each form and saddle to 0.01 eV/Å or for 110 steps, with a saddle kept from moving along its band. Any band still running 120 minutes into the search is stopped, and so is any relaxation at 180 minutes.", "Fixed settings of DFT's correction of a hop: it takes up to 10 quasi-Newton steps, which start from the potential's force constants and move no atom over 0.2 Å. They end once the next is predicted to change the energy by under 0.02 eV, or 0.06 after the last that is allowed, and that change is added. A saddle whose first forces reach 0.15 eV/Å (rms) is also tested by a step off it, if any step is left. HSE06 takes its own such steps after the semilocal functional's, from that one's geometry and force constants wherever it has settled the cell.", "The values leave out spin–orbit coupling.", "The remaining notes are on the crystal's structure and ground state.", "r²SCAN+rVV10 puts Cu's and Ag's filled d levels too high, so such a compound's gap is typically 0.6 to 1.1 eV too narrow, and can close.", "With spin–orbit coupling a gap in r²SCAN+rVV10 is usually too narrow, so it needn't be nearer the real one than the gap without."], "caution": "Some of these results are doubtful; see the notes after them.", "structure": {"cell": {"a": 6.344, "c": 12.019}, "sites": [["Ag", "4a", 0, 0, 0], ["Al", "4b", 0, 0, 0.5], ["Te", "8d", 0.2706, 0.25, 0.125]], "relaxed_in": "r²SCAN+rVV10", "starting_structure": "a measured one from the Crystallography Open Database"}, "values": {"barrier_eV": 0.18, "path_crosses_the_crystal": "in all three directions", "hops_calculated_in_DFT": [{"between": "form A and form C", "atoms_move_by_Å": [1.68, 0.97], "saddle_above_the_lowest_form_eV": 0.18}, {"between": "form A and form C", "atoms_move_by_Å": [1.62, 0.92], "saddle_above_the_lowest_form_eV": 0.18}], "energy_above_the_lowest_form_eV": {"form A": 0.0, "form B": 0.06, "form C": 0.18}, "size_correction_in_the_barrier_eV": 0.0, "by_the_learned_potential_alone": {"barrier_eV": 0.15, "energies_along_the_limiting_hop_without_size_correction_eV": [0.0, 0.03, 0.08, 0.13, 0.14, 0.13, 0.12], "limiting_hop_bows_by_Å": 0.0}}, "ground_state": {"method": "r²SCAN+rVV10", "program": "dft", "energy_above_hull_meV_per_atom": 0, "magnetic_order": "none"}, "notes_on_the_results": {"notes": ["As the potential relaxes it, without DFT, the interstitial can rest in several forms. Form A is at (0.25, 0.28, 0.38), with 2 Al at 2.93 Å, 6 Te at 3.02 to 3.28 Å and 2 Ag at 2.73 Å. Form B, which is 0.04 eV higher, is at (0.00, 0.00, 0.76), with 4 Te at 2.84 to 2.87 Å and 3 Al at 3.17 to 3.28 Å. Form C, which is 0.12 eV higher, is a pair of Ag atoms 2.80 Å apart, in place of one on a site of Ag.", "The limiting hop runs uphill nearly all the way, so the barrier is the interstitial's own energy at its upper end, from which it has next to no barrier against falling back.", "Where the potential has the limiting hop's saddle, the Ag that moves farthest has 3 Te at 2.74 to 2.82 Å and 2 Al at 3.43 to 3.57 Å (of the other atoms the nearest is Ag, at 2.84 Å). On the site that it leaves, its nearest Te are 4 at 2.78 Å. If its nearest Te at the saddle had stayed where they are in the perfect crystal, they would be 2.58 to 2.73 Å away.", "For comparison, r²SCAN+rVV10 by the DFT code puts the limiting saddle 0.14 eV above the same form of the interstitial, with the same correction for the cell's size, where HSE06 has 0.17. The semilocal functional's forces were already small for the interstitial, which it left as the potential had relaxed it.", "On the interstitial as the potential had relaxed it, HSE06 found forces of 0.09 eV/Å (rms), and took 1 step, which moved atoms by up to 0.05 Å. On the saddle as r²SCAN+rVV10 had relaxed it, HSE06 found forces of 0.08 eV/Å (rms), and took 1 step, which moved atoms by up to 0.14 Å.", "In the supercell the potential has 0.14 eV for the saddle that limits its own easiest path, and on the same structures, with no atom moved, a second potential, PET-OMat, has 0.16 eV.", "The search follows a limited number of forms and hops, and can miss a lower path. Of 8 candidate hops, 3 were followed to a saddle."]}, "run_times": {"this_property": ["HSE06 single point, 11 runs: from 15 s (8 atoms, 3×3×3 k-mesh) to 1.9 min (65 atoms, 1 k-point, charged cell) on 16 vCPUs (AMD EPYC), summing to 18 min.", "The learned potential PET-MAD, relaxations and nudged elastic bands for an interstitial's hops (65 atoms, at least 3 paths, minima and saddles relaxed again with 321 atoms): 2.4 min on 16 vCPUs (AMD EPYC).", "The learned potential PET-MAD, finite-difference Hessian to precondition DFT's steps, 5 runs (65 atoms): 41 to 63 s each on 4 vCPUs, summing to 4.8 min.", "r²SCAN+rVV10 single point, 6 runs (65 atoms, 1 k-point, charged cell): 10 to 19 s each on 16 vCPUs (AMD EPYC), summing to 81 s.", "Together these used 6.1 vCPU-hours."]}}